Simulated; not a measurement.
{"series": "Scattering at the faces of IrAl (CsCl type), flat and bare", "what_changes": "the face", "about": "These values are gathered from the members' own records, and the series may have further members that aren't given here. A pair of members is compared in the methods that have both. The methods disagree on it if two put it in opposite orders, each by more than any stated margin, and it's otherwise too close to tell if one is within that margin. Signs are counted likewise. A percentage is null where the mean size is within the margin. Agreement between methods doesn't show that they're right.", "quantities": [{"quantity": "drift_lost", "methods_and_checks": ["Plane-wave PAW DFT in the DFT code gave the probabilities with which the face reflects each Bloch state at the Fermi level of a half-infinite crystal into each other one. Boltzmann's equation then gave what that costs a current along the face, with the crystal's own band velocities and one mean free path for all states. Nothing is fitted. Each face is flat, and was relaxed in r²SCAN in its smallest repeat. All methods share those structures. Faces and their endings were chosen by their geometry, and not by their energies. drift_lost is 0 for a face that keeps every electron's velocity along it, and 1 for a diffuse one, and it passes 1 where electrons are turned back. One minus it is the specularity that gives a thick film the same resistivity under Fuchs' boundary condition on this crystal's own Fermi surface. That isn't the one that the free-electron formula would fit, nor the share that keeps its wavevector. The added resistivity times the thickness is for one such face on a film that is much thicker than the mean free path, and doesn't depend on that path. Both are means over the current's directions in the face, unless one is named. A point defect's cross-section is the rise in drift_lost over the flat bare face's, times the area for each defect. The atoms are frozen. Left out are roughness on scales beyond the cell, any conduction by surface states or by a covering layer itself, collisions while an electron lingers at the face, and a thin film's own quantised bands. This method missed its lab check. The main method differed from 14 measured rises in resistivity of thin single-crystal films, of 6 elemental metals, by a factor of 1.8 on average (all too low), with a guessed roughness or cover and the other face diffuse. In the one magnet it was over fourfold too low. It differed from 12 measured effects of covering or roughening a face by a factor of 2.0 on average, and on differences between one metal's covers did hardly better than predicting none. Nearly all of those measurements are from one laboratory. No compound has a firm check. Earlier calculations of scattering at faces missed too. For adsorbates in eight small cells, a cutoff of 570 eV, a thicker slab and a denser self-consistent mesh each moved drift_lost by at most 1.5%, four times the summed k-points by at most 3% (but one bare face's by 7%), and a deeper and finer relaxation by at most 6%. Cells 1.5 times as wide moved it by at most 3% for four rough faces and by +13% for an oxidised one, and raised four lone adsorbates' cross-sections by 0 to 23%. A smearing of 0.2 eV can itself change a face's reflections. Quantum wave packets, in tight-binding models fitted to DFT, were run on wide unrelaxed films 4 to 10 nm thick, with a lifetime of 15 fs. Their rise over the bulk's resistivity was the following multiple of this model's for the same finite film: 1.07 to 1.4 for rough Cu(111) and Cu(100), 1.4 to 1.6 for rough Rh(111), 1.6 to 2.4 for rough Mo(100), 0.8 to 0.9 for flat Cu(111), 1.2 to 1.3 for flat Rh(111), and 1.6 to 1.9 for flat Mo(100). On flat Cu(100) they gave a rise of 2 to 4%, where this model gives under 0.5%."], "members": [{"member": "IrAl(100), ending in Al", "r²SCAN": 0.005, "PBEsol": 0.007, "LAK": 0.002, "PBEsol+SOC": 0.054}, {"member": "IrAl(100), ending in Ir", "r²SCAN": 0.006, "PBEsol": 0.008, "LAK": 0.004, "PBEsol+SOC": 0.03}, {"member": "IrAl(110)", "r²SCAN": 0.251, "PBEsol": 0.238, "LAK": 0.286, "PBEsol+SOC": 0.193}, {"member": "IrAl(111), ending in Al", "r²SCAN": 0.68, "PBEsol": 0.696, "LAK": 0.695, "PBEsol+SOC": 0.57}, {"member": "IrAl(111), ending in Ir", "r²SCAN": 0.691, "PBEsol": 0.702, "LAK": 0.704, "PBEsol+SOC": 0.576}], "agreement": {"margin": 0.02, "all methods": {"on_each_member's_sign": {"agree": 3, "disagree": 0, "too_close_to_tell": 2}, "on_each_pair's_order": {"agree": 8, "disagree": 0, "too_close_to_tell": 2}}, "PBEsol against r²SCAN": {"on_each_member's_sign": {"agree": 3, "disagree": 0, "too_close_to_tell": 2}, "on_each_pair's_order": {"agree": 8, "disagree": 0, "too_close_to_tell": 2}, "mean_difference": 0.0036, "mean_absolute_difference_as_percent_of_the_mean_size": 2.7, "mean_absolute_difference_in_changes_between_members_as_percent_of_their_mean_size": 3.3}, "LAK against r²SCAN": {"on_each_member's_sign": {"agree": 3, "disagree": 0, "too_close_to_tell": 2}, "on_each_pair's_order": {"agree": 8, "disagree": 0, "too_close_to_tell": 2}, "mean_difference": 0.0116, "mean_absolute_difference_as_percent_of_the_mean_size": 4.2, "mean_absolute_difference_in_changes_between_members_as_percent_of_their_mean_size": 4.5}, "PBEsol+SOC against r²SCAN": {"on_each_member's_sign": {"agree": 3, "disagree": 0, "too_close_to_tell": 2}, "on_each_pair's_order": {"agree": 8, "disagree": 0, "too_close_to_tell": 2}, "mean_difference": -0.042, "mean_absolute_difference_as_percent_of_the_mean_size": 21.8, "mean_absolute_difference_in_changes_between_members_as_percent_of_their_mean_size": 22.6}}}, {"quantity": "one face's added resistivity times the film's thickness, in µΩ cm nm", "methods_and_checks": ["Plane-wave PAW DFT in the DFT code gave the probabilities with which the face reflects each Bloch state at the Fermi level of a half-infinite crystal into each other one. Boltzmann's equation then gave what that costs a current along the face, with the crystal's own band velocities and one mean free path for all states. Nothing is fitted. Each face is flat, and was relaxed in r²SCAN in its smallest repeat. All methods share those structures. Faces and their endings were chosen by their geometry, and not by their energies. drift_lost is 0 for a face that keeps every electron's velocity along it, and 1 for a diffuse one, and it passes 1 where electrons are turned back. One minus it is the specularity that gives a thick film the same resistivity under Fuchs' boundary condition on this crystal's own Fermi surface. That isn't the one that the free-electron formula would fit, nor the share that keeps its wavevector. The added resistivity times the thickness is for one such face on a film that is much thicker than the mean free path, and doesn't depend on that path. Both are means over the current's directions in the face, unless one is named. A point defect's cross-section is the rise in drift_lost over the flat bare face's, times the area for each defect. The atoms are frozen. Left out are roughness on scales beyond the cell, any conduction by surface states or by a covering layer itself, collisions while an electron lingers at the face, and a thin film's own quantised bands. This method missed its lab check. The main method differed from 14 measured rises in resistivity of thin single-crystal films, of 6 elemental metals, by a factor of 1.8 on average (all too low), with a guessed roughness or cover and the other face diffuse. In the one magnet it was over fourfold too low. It differed from 12 measured effects of covering or roughening a face by a factor of 2.0 on average, and on differences between one metal's covers did hardly better than predicting none. Nearly all of those measurements are from one laboratory. No compound has a firm check. Earlier calculations of scattering at faces missed too. For adsorbates in eight small cells, a cutoff of 570 eV, a thicker slab and a denser self-consistent mesh each moved drift_lost by at most 1.5%, four times the summed k-points by at most 3% (but one bare face's by 7%), and a deeper and finer relaxation by at most 6%. Cells 1.5 times as wide moved it by at most 3% for four rough faces and by +13% for an oxidised one, and raised four lone adsorbates' cross-sections by 0 to 23%. A smearing of 0.2 eV can itself change a face's reflections. Quantum wave packets, in tight-binding models fitted to DFT, were run on wide unrelaxed films 4 to 10 nm thick, with a lifetime of 15 fs. Their rise over the bulk's resistivity was the following multiple of this model's for the same finite film: 1.07 to 1.4 for rough Cu(111) and Cu(100), 1.4 to 1.6 for rough Rh(111), 1.6 to 2.4 for rough Mo(100), 0.8 to 0.9 for flat Cu(111), 1.2 to 1.3 for flat Rh(111), and 1.6 to 1.9 for flat Mo(100). On flat Cu(100) they gave a rise of 2 to 4%, where this model gives under 0.5%."], "members": [{"member": "IrAl(100), ending in Al", "r²SCAN": 0.27, "PBEsol": 0.34, "LAK": 0.08, "PBEsol+SOC": 2.76}, {"member": "IrAl(100), ending in Ir", "r²SCAN": 0.33, "PBEsol": 0.37, "LAK": 0.24, "PBEsol+SOC": 1.53}, {"member": "IrAl(110)", "r²SCAN": 10.92, "PBEsol": 9.72, "LAK": 13.95, "PBEsol+SOC": 8.38}, {"member": "IrAl(111), ending in Al", "r²SCAN": 29.58, "PBEsol": 28.6, "LAK": 33.95, "PBEsol+SOC": 24.89}, {"member": "IrAl(111), ending in Ir", "r²SCAN": 30.03, "PBEsol": 28.87, "LAK": 34.37, "PBEsol+SOC": 25.15}], "agreement": {"margin": 0.3, "all methods": {"on_each_member's_sign": {"agree": 3, "disagree": 0, "too_close_to_tell": 2}, "on_each_pair's_order": {"agree": 8, "disagree": 0, "too_close_to_tell": 2}}, "PBEsol against r²SCAN": {"on_each_member's_sign": {"agree": 4, "disagree": 0, "too_close_to_tell": 1}, "on_each_pair's_order": {"agree": 8, "disagree": 0, "too_close_to_tell": 2}, "mean_difference": -0.646, "mean_absolute_difference_as_percent_of_the_mean_size": 4.9, "mean_absolute_difference_in_changes_between_members_as_percent_of_their_mean_size": 4.2}, "LAK against r²SCAN": {"on_each_member's_sign": {"agree": 3, "disagree": 0, "too_close_to_tell": 2}, "on_each_pair's_order": {"agree": 9, "disagree": 0, "too_close_to_tell": 1}, "mean_difference": 2.29, "mean_absolute_difference_as_percent_of_the_mean_size": 16.9, "mean_absolute_difference_in_changes_between_members_as_percent_of_their_mean_size": 15.3}, "PBEsol+SOC against r²SCAN": {"on_each_member's_sign": {"agree": 4, "disagree": 0, "too_close_to_tell": 1}, "on_each_pair's_order": {"agree": 8, "disagree": 0, "too_close_to_tell": 2}, "mean_difference": -1.68, "mean_absolute_difference_as_percent_of_the_mean_size": 22.2, "mean_absolute_difference_in_changes_between_members_as_percent_of_their_mean_size": 23.2}}}]}